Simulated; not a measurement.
{"formula": "Ag2TiSnS4", "space_group": "Pmn2_1", "property": "elastic stiffness", "method": {"name": "r²SCAN, from the stresses under strains of about 1% with the atoms relaxed, at 0 K", "program": "dft", "known_error": "In our tests of r²SCAN on semiconductors and insulators without moments, the bulk modulus was typically 6% from the measured one (167 crystals), and the shear modulus 4%, mostly too high (57)."}, "notes": ["The constants are the independent ones, in Voigt's notation, with x along a and y in the plane of a and b.", "The first three moduli are a polycrystal's, as Hill's means of Reuss's and Voigt's bounds, and they give the sound speeds and the Debye temperature. The hydrostatic bulk modulus is a single crystal's, in the limit of zero pressure. The minimum conductivity is Cahill's estimate of what vibrations alone would carry in the same solid fully disordered, at high temperature, and isn't the crystal's.", "An elastically stable crystal can still have unstable vibrations.", "The values leave out spin–orbit coupling.", "The remaining notes are on the crystal's structure and ground state.", "r²SCAN puts Cu's and Ag's filled d levels too high, so such a compound's gap is typically 0.6 to 1.1 eV too narrow, and can close."], "caution": "Some of these results are doubtful; see the notes after them.", "values": {"bulk_modulus_GPa": 40.1, "shear_modulus_GPa": 8.7, "young_modulus_GPa": 24.4, "poisson_ratio": 0.4, "elastically_stable": true, "elastic_constants_GPa": {"C11": 95.6, "C12": 36.1, "C13": 39.7, "C22": 45.4, "C23": 23.7, "C33": 54.8, "C44": 2.6, "C55": 8.1, "C66": 10.5}, "density_g_per_cm3": 4.43, "hydrostatic_bulk_modulus_GPa": 36.4, "bulk_modulus_bounds_GPa": [36.4, 43.9], "shear_modulus_bounds_GPa": [6.7, 10.7], "universal_anisotropy_index": 3.1, "bulk_over_shear_modulus": 4.61, "young_moduli_along_x_y_z_GPa": [56.6, 29.8, 35.9], "linear_compressibilities_along_x_y_z_per_TPa": [-0.53, 16.4, 11.5], "longitudinal_sound_speed_km_per_s": 3.42, "transverse_sound_speed_km_per_s": 1.4, "mean_sound_speed_km_per_s": 1.59, "debye_temperature_K": 164, "minimum_lattice_thermal_conductivity_W_per_m_K": 0.42}, "structure": {"cell": {"a": 9.053, "b": 6.612, "c": 6.393}, "sites": [["Ag", "4b", 0.2527, 0.1995, 0], ["Ti", "2a", 0, 0.6622, 0.0112], ["Sn", "2a", 0, 0.2623, 0.4764], ["S", "2a", 0, 0.3382, 0.8866], ["S", "2a", 0, 0.6463, 0.3752], ["S", "4b", 0.2017, 0.8254, 0.8952]], "relaxed_in": "r²SCAN", "starting_structure": "a calculated one from the Alexandria database"}, "ground_state": {"method": "r²SCAN", "program": "dft", "energy_above_hull_meV_per_atom": 68, "magnetic_order": "none"}, "notes_on_the_results": {"notes": ["The crystal is so anisotropic that its polycrystal's shear modulus, and what follows from that, is only a rough guide."]}, "run_times": {"this_property": ["r²SCAN relaxation in a fixed cell for the elastic constants, 7 runs (16 atoms, 72 k-points): from 18 s (3 steps) to 46 s (6 steps) on 16 vCPUs (AMD EPYC), summing to 4.3 min."]}}